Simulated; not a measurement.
{"formula": "Ag6AuSn2", "space_group": "C2/c", "property": "vacancy", "of": {"defect": "Au vacancy", "charge": 0}, "method": {"name": "r²SCAN supercell, relaxed in a fixed cell", "program": "dft", "known_error": "In 25 pure metals the vacancy's energy was 0.3 eV from the measured one on average and up to 1.1 eV off; no alloy or metallic compound was checked, and of magnetic compounds only two oxides, whose O vacancies were 0.3 and 0.9 eV too high."}, "notes": ["It is in a supercell of 72 atoms that repeats every 10.8 Å.", "In the compound the chemical potential of Au is at most its element's, and wherever it is lower, the vacancy costs less by as much.", "The values leave out spin–orbit coupling.", "The remaining notes are on the crystal's structure and ground state.", "r²SCAN puts grey tin, the reference for Sn, about 0.1 eV per atom too far below white tin, the metal (against the real difference in Mehl et al., arXiv:2010.07168). So a metal's formation energy can be about 0.1 eV too high for each Sn atom, as our fit to measured intermetallics also finds, with a wide scatter. That changes its energy above the hull only where elemental Sn is a competing phase."], "structure": {"cell": {"a": 10.819, "b": 10.125, "c": 7.528, "beta": 123.7}, "sites": [["Ag", "8f", 0.0354, 0.1331, 0.4639], ["Ag", "8f", 0.0933, 0.4053, 0.1772], ["Ag", "8f", 0.2296, 0.3419, 0.6275], ["Au", "4e", 0, 0.6736, 0.25], ["Sn", "8f", 0.1949, 0.0966, 0.9428]], "relaxed_in": "r²SCAN", "starting_structure": "a calculated one from the Alexandria database"}, "values": {"formation_energy_with_its_atom_put_in_its_element_eV": 0.74, "the_same_with_no_atom_moved_eV": 0.9, "element_as": "fcc Au (space group Fm-3m)", "change_of_net_moment_muB": 0.0}, "ground_state": {"method": "r²SCAN", "program": "dft", "energy_above_hull_meV_per_atom": 74, "magnetic_order": "none"}, "notes_on_the_results": {"notes": ["Relaxing moves the nearest atoms: 4 Sn by 0.04 to 0.21 Å inwards; 8 Ag by between 0.10 Å inwards and 0.02 Å outwards.", "A learned potential (PET-OMat) gave DFT its first guess, and found no other low minimum by pushing the atoms around this vacancy."]}, "run_times": {"this_property": ["The learned potential PET-OMat, relaxations of a supercell with a vacancy (71 atoms, 1 defect position): 32 s on 16 vCPUs (AMD EPYC).", "r²SCAN relaxation in a fixed cell, 2 runs (16 k-points, 4 steps): 1.7 min (72 atoms) and 2.2 min (71 atoms) on 16 vCPUs (Intel Xeon).", "r²SCAN single point, 5 runs: from 56 s (18 atoms, 480 k-points) to 3.2 min (71 atoms, 120 k-points) on 16 vCPUs, summing to 9.2 min.", "r²SCAN single point (18 atoms, 4×4×4 k-mesh): 33 s on 4 vCPUs (Intel Xeon).", "Together these used 3.7 vCPU-hours.", "Its runs, timed or not, include those on the perfect crystal, but not any shared ones behind its element's energy."]}}